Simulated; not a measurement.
{"fragment": "SiF2N(CH3)2", "formula": "SiC2H6NF2", "face": "CsCl-type RuSi(110)", "about": "Part of a network of reactions for the thermal atomic layer deposition of RuSi on itself. The slab was cut from the crystal at rev-vdW-DF2's lattice (a = 2.931 Å), and is 6.3 Å thick, with its lowest 50% of atoms held and Ru and Si outermost. In rev-vdW-DF2 it had the lowest surface energy of 8 endings of 5 low-index faces that aren't polar, each in its smallest cell, at chemical potentials midway between those of the film's equilibria with its two neighbouring solids. In rev-vdW-DF2's tests of this slab with Cl, CO and an adatom, a finer k-mesh than the energies' moved an energy of adsorption by up to 0.03 eV (1.5%), a wider cell (where the site was the same) by 0.02 eV (1.1%), and more held layers by 0.04 eV (2.2%), where the percentages are of those energies' mean size. The film is taken to be this form of the crystal, though it may grow in another, or be amorphous.", "method": "Plane-wave PAW DFT. rev-vdW-DF2 made the structures and vibrations, from starts that learned potentials proposed, and r²SCAN+rVV10, optB88-vdW and RPBE are single points on those structures. optB88-vdW is close kin to rev-vdW-DF2, so their agreement shows little, and RPBE has no dispersion, so it binds large fragments too weakly. A star marks what is adsorbed. Each fragment is alone in its cell on a clean face, where a film that grows is crowded and rough. Energies are electronic, with no zero-point energy unless they say so. The slab is Ru32Si32, with its lowest 32 atoms held, in a cell of 0.97 nm² by 22.5 Å, with a dipole correction. Its k-mesh is 2×2 shifted for structures and 3×3 for energies, which are extrapolated from a Gaussian smearing of 0.2 eV. Each energy had a search for lower electronic states. rev-vdW-DF2's also tested for a magnet, and the other methods have spin only where it found one. Free molecules and solids were relaxed in rev-vdW-DF2 too, in cells and meshes of their own, and each method has one cutoff for them and the slab. Atoms count as bonded within 1.22 times the sum of their covalent radii plus 0.1 Å, and hollows of different stacking aren't told apart. Wavenumbers are with the slab held still, so by the reduced mass the stretch of a bond to one of its atoms is too low, by up to about half where that atom is much the lighter.", "search": "The learned potential PET-MAD relaxed 112 starts, which were made by docking it at random sites. It then tried 96 changes to the lowest. Another learned potential relaxed 144 more starts. DFT relaxed 5 of the proposed structures.", "known_errors": ["Against 9 binding energies of H, O and small molecules on Ru, Rh and Ir, derived from measurements, the mean absolute error was 0.33 eV (29% of the mean size) in rev-vdW-DF2, 0.49 (43%) in r²SCAN+rVV10, 0.33 (29%) in optB88-vdW and 0.29 (25%) in RPBE. In rev-vdW-DF2, all of them were too strong. RPBE's error is mostly that of NH₃ and two alkanes, which it binds too weakly or not at all. In rev-vdW-DF2, 7 differences between them of over 0.2 eV (0.61 on average) were 25% off, and 100% had the right sign. So rev-vdW-DF2 missed our pass mark (0.2 eV and 25%, with differences under 50% off and 85% right in sign). Trends between faces are barely tested. No measured case had a halogen, a precursor or a large ligand, or was on Mo or a compound.", "A random 75 early fragments were searched again, about three times as hard and from another seed. In rev-vdW-DF2 that found a state over 0.1 eV lower (3% of a mean formation energy) in 6 of them, by at most 0.8 eV. The larger ones among them had had about 50 to 65 starts on PET-MAD, where later ones have 112."], "first_starts_that_became_something_else_on_PET-MAD": {"SiFN(CH3)2* + F*": 4}, "formation_energy_eV": {"reaction": "2 CH4(g) + NH3(g) + SiH4(g) + 2 HF(g) → SiF2N(CH3)2* + 5.5 H2(g)", "rev-vdW-DF2": -2.81, "r²SCAN+rVV10": -2.89, "optB88-vdW": -2.94, "RPBE": -0.85, "range": "2.09 eV, 88% of their mean size (0.13 eV without RPBE)", "signs": "agree"}, "in_rev-vdW-DF2": {"bonded": "N to 1 Ru; Si to 1 Ru", "bonds_to_the_slab_Å": {"N5–Ru(s)": [2.31], "Si10–Ru(s)": [2.35]}, "own_bonds_Å": {"C1–N5": 1.49, "N5–C6": 1.49, "N5–Si10": 1.85, "Si10–F11": 1.62, "Si10–F12": 1.62}, "bader_charge_e": 0.05, "bader_charges_e": {"C1": 0.3, "N5": -1.3, "C6": 0.3, "Si10": 2.38, "F11": -0.86, "F12": -0.86}, "work_function_eV": {"clean": 5.14, "with_it": 4.93}, "d_band_centre_of_the_bonded_atoms_when_clean_eV": -1.33, "largest_move_of_a_slab_atom_Å": 0.16, "wavenumbers_cm-1": "30 69 80 154 175 199 202 227 253 298 322 336 342 414 489 576 789 828 888 999 1077 1097 1139 1206 1391 1417 1422 1434 1442 1451 2920 2924 2987 2990 3025 3027", "poses_and_their_eV_above_it_on_the_structures_mesh": [["N to 1 Ru; Si to 1 Ru", 0.0], ["N to 1 Si; Si to 1 Ru and 1 Si", 0.08], ["N to 1 Ru; Si to 1 Ru and 2 Si", 0.5]], "structure_Å": "C1 0.00 0.00 2.99; H2 0.52 -0.86 2.56; H3 -0.17 -0.20 4.06; H4 0.64 0.89 2.88; N5 -1.29 0.24 2.29; C6 -1.95 1.38 2.98; H7 -2.08 1.15 4.06; H8 -1.33 2.28 2.88; H9 -2.94 1.59 2.55; Si10 -2.36 -1.27 2.19; F11 -1.56 -2.33 3.12; F12 -3.62 -0.87 3.12; Ru(s) -1.09 0.53 0.01; Ru(s) -2.77 -1.84 -0.05"}, "run_times": ["a search for a fragment's poses with the learned potential PET-MAD (76 atoms): 367 s on 16 vCPUs (AMD EPYC).", "relaxations with a learned potential, and not DFT (76 atoms): 22 s on one shared H100.", "rev-vdW-DF2 relaxation of a slab, 6 runs (64 to 76 atoms): 22 to 215 s each on 16 vCPUs (AMD EPYC, Intel Xeon).", "rev-vdW-DF2 single point on a slab, with a search for lower electronic states, 4 runs (64 to 76 atoms): 13 to 339 s each on 16 vCPUs (AMD EPYC, Intel Xeon).", "r²SCAN+rVV10 single point on a slab, with a search for lower electronic states, 2 runs (64 to 76 atoms): 57 to 210 s each on 16 vCPUs (AMD EPYC, Intel Xeon).", "optB88-vdW single point on a slab, with a search for lower electronic states, 2 runs (64 to 76 atoms): 25 to 30 s each on 16 vCPUs (AMD EPYC).", "RPBE single point on a slab, with a search for lower electronic states, 2 runs (64 to 76 atoms): 15 to 26 s each on 16 vCPUs (AMD EPYC).", "rev-vdW-DF2 force constants of an adsorbate by finite differences in the DFT code, 2 runs (76 atoms): 383 to 388 s each on 16 vCPUs (AMD EPYC)."]}